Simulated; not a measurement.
{"property": "XPS core-level shifts at a defect", "host": "litharge-type SnO", "formula": "SnO", "space_group": "P4/nmm", "defect": "a vacancy of Sn next to an interstitial H", "symbol": "v_Sn–H_i(-1)", "charge": -1, "series": ["Core-level shifts of the host's atoms around an interstitial guest next to a vacancy of Sn in litharge-type SnO"], "method": "Every value is calculated by DFT, and not measured, in the plane-wave PAW program VASP 6.6.1. The cell has 120 sites, on a lattice from r²SCAN in our DFT code, with one mean-value k-point, a cutoff of 410 eV and the PAW files H, O and Sn_d. The start is the lowest state of this charge in an earlier search of many sites, shapes and spins, in r²SCAN and HSE06. Its relaxation is in the meta-GGA r²SCAN, as a closed shell. That state's bonds, charges and core levels are used to choose at most three atoms, within 5.5 Å of the defect. On that structure, r²SCAN, the screened hybrid HSE06 and the GGA PBEsol give each one's binding energy as the difference of two total energies (ΔSCF), without and with a whole core hole. Its electron leaves the cell, the valence electrons relax, and the atoms and the other core electrons are held. The hole has no spin, and there is no spin–orbit coupling. Such an energy holds a constant of the PAW file, so only its shift is given, from a reference in the same supercell. Our own code aligns each cell with the perfect one by its far atoms' core levels, and takes out the potential of a charged defect's images, as Kumagai and Oba's point charges (Phys. Rev. B 89, 195205) in the crystal's calculated static permittivity. Bader charges are from critic2, with the smooth valence density summed in the whole density's basins, so they can differ from all-electron ones. The warm-ups start from neutral atoms' density, which in a charged cell draws a harmless warning from VASP's mixer (BRMIX).", "definitions": "A positive shift is to a higher binding energy. It's that between two peaks of one sample, with one Fermi level, in the limit of few defects. A defect that moves the Fermi level also moves all the peaks together, which isn't counted. A charged defect's own potential is counted, with no screening by free carriers or by a nearby defect of the other sign. The initial-state part is from the Kohn–Sham core level in the ground state, and the screening part is the rest, which is negative where the electrons screen the hole better than at the reference. The final state is the one that an SCF with a closed shell reached, and there are no satellites, widths or intensities. Few atoms lie beside a dilute defect, so a shift doesn't show that its peak could be seen. A small v is a vacancy.", "lab_check": "This method missed its lab check, whose mark was a mean miss of 25%. On 36 shifts of a host's atom with one or two known bonds changed, r²SCAN's mean miss was 0.63 eV, or 56% of the measured shifts' mean size (59% in HSE06 and 52% in PBEsol). Of the 34 that were measured at 0.3 eV or more, it gave 33 the right sign and 1 almost no shift, but it gave the smaller shift of Si–H in silicon the wrong sign. All are lines of O, C, Si, Ge or As, so no metal's line was checked, and none was measured at a lone defect in a bulk crystal. They are of the same bond at a surface, at an interface or in a film, where its strain, screening and charge differ. Our shift was too large in 13 of the 14 where our defect was charged (mostly O–H), and too small in 15 of the 22 where it was neutral. On 6 shifts between two forms of a guest, mostly in heavily doped or implanted samples, r²SCAN's mean miss was 2.55 eV (89%), with every sign right. Most of that miss is from two shifts in SiO₂ between forms of opposite charge, which it made about 2.5 times too large.", "known_error": "In our tests in r²SCAN, a cell about twice as large moved 35 shifts at 16 charged defects by a mean 0.02 eV (1.5% of their mean size) and at most 0.08, and 12 shifts at 6 neutral ones by a mean 0.04 eV (6%) and at most 0.15, at a deep defect in silicon. A cutoff of 600 eV with harder PAW files for the light elements moved 20 shifts by a mean 0.01 eV (0.7%). Like atoms' core levels in the perfect cells differ by up to 0.04 eV, and mostly by under 0.01, so a shift of under 0.1 eV means little. Searching 61 defects again, with three times the random moves, found a lower state at 7 of their 183 stable charges (4%).", "notes": ["H has no core level."], "lines": [{"line": "O 1s", "atom": "O2", "which": "an O that is bonded to H, and is on or near a site of its own, 1.0 Å from the nearest part of the defect", "neighbours_in_r²SCAN": "1 H at 0.97 Å and 3 Sn at 2.29 to 2.34 Å", "Bader_charge_in_r²SCAN_e": -1.35, "against": "the line of O in the perfect crystal", "shift_eV": {"r²SCAN": 1.33, "HSE06": 1.34, "PBEsol": 1.2}, "agreement_between_methods": "The three methods agree on the sign. They span 0.14 eV, or 11% of their mean size.", "parts_in_r²SCAN_eV": {"initial_state": 0.47, "screening": 0.86}, "alignment_and_images_included_in_r²SCAN_eV": -0.31, "reference_sites_in_r²SCAN": [{"neighbours": "4 Sn at 2.23 Å", "Bader_charge_e": -1.32}]}, {"line": "O 1s", "atom": "O5", "which": "of the O at and around the defect, the one with the largest initial-state shift, which is on or near a site of its own, 2.5 Å from the nearest part of the defect", "neighbours_in_r²SCAN": "3 Sn at 2.10 to 2.13 Å", "Bader_charge_in_r²SCAN_e": -1.29, "against": "the line of O in the perfect crystal", "shift_eV": {"r²SCAN": -0.59, "HSE06": -0.59, "PBEsol": -0.57}, "agreement_between_methods": "The three methods agree on the sign. They span 0.02 eV, or 3% of their mean size.", "parts_in_r²SCAN_eV": {"initial_state": -0.75, "screening": 0.16}, "alignment_and_images_included_in_r²SCAN_eV": -0.31, "reference_sites_in_r²SCAN": [{"neighbours": "4 Sn at 2.23 Å", "Bader_charge_e": -1.32}]}, {"line": "Sn 3d", "atom": "Sn12", "which": "of the Sn at and around the defect, the one with the largest initial-state shift, which is on or near a site of its own, 3.5 Å from the nearest part of the defect", "neighbours_in_r²SCAN": "4 O at 2.12 to 2.34 Å", "Bader_charge_in_r²SCAN_e": 1.32, "against": "the line of Sn in the perfect crystal", "shift_eV": {"r²SCAN": -0.43, "HSE06": -0.43, "PBEsol": -0.4}, "agreement_between_methods": "The three methods agree on the sign. They span 0.03 eV, or 7% of their mean size.", "parts_in_r²SCAN_eV": {"initial_state": -0.43, "screening": 0.0}, "alignment_and_images_included_in_r²SCAN_eV": -0.3, "reference_sites_in_r²SCAN": [{"neighbours": "4 O at 2.23 Å", "Bader_charge_e": 1.32}]}], "structure_in_r²SCAN": {"shape": "One H lies between the sites, with 1 O at 0.97 Å. A 4-fold site of Sn is empty, 1.14 Å from the H.", "largest_force_eV_per_Å": 0.03, "triplet_above_the_closed_shell_at_this_structure_and_k_point_eV": 0.84, "nearest_and_most_shifted_atoms": {"columns": "atom, x, y and z (Å from the defect's middle), Bader charge (e), and initial-state shift (eV; O 1s and Sn 3d) from its own site in the perfect crystal, or for one of the defect's own atoms from its reference", "rows": ["H1 -0.003 0.457 0.341 +0.67 –", "O2 -0.008 1.321 0.793 -1.35 +0.47", "O3 2.102 -0.477 0.928 -1.29 -0.69", "O4 -2.123 -0.474 0.920 -1.30 -0.65", "O5 0.016 -2.545 0.966 -1.29 -0.75", "Sn6 -1.973 1.370 1.964 +1.32 -0.21", "Sn7 1.959 1.359 1.981 +1.32 -0.24", "Sn8 0.006 3.333 -0.408 +1.31 -0.09", "O9 1.824 3.275 0.802 -1.32 -0.20", "O10 -1.818 3.292 0.786 -1.31 -0.19", "Sn11 -1.869 -2.341 1.930 +1.32 -0.42", "Sn12 1.891 -2.345 1.935 +1.32 -0.43", "Sn13 0.007 -4.197 -0.334 +1.31 -0.39", "Sn14 1.888 1.436 -2.981 +1.31 -0.13", "Sn15 -1.907 1.417 -2.986 +1.31 -0.11", "Sn16 -1.909 -2.359 -2.969 +1.32 -0.11", "O17 -1.985 -4.259 0.736 -1.32 -0.35"]}, "primitive_cell_Å": ["3.8079 0.0000 0.0000", "0.0000 3.8079 0.0000", "0.0000 0.0000 4.9387"], "supercell_matrix": [[-1, -2, 2], [2, 1, 2], [-2, 3, 0]], "nearest_image_Å": 13}, "run_times": ["r²SCAN relaxation in VASP, with core levels and a triplet's single point (120 atoms): 1,255 s on 16 vCPUs (AMD EPYC).", "r²SCAN relaxation of the perfect cell in VASP, with core levels (120 atoms): 358 s on 16 vCPUs (Intel Xeon).", "r²SCAN single point in VASP, and its Bader charges in critic2, 2 runs (120 atoms): 281 to 309 s each on 16 vCPUs (AMD EPYC).", "r²SCAN single points without a core hole and with each, in VASP, from a semilocal warm-up, 3 runs (120 atoms): 776 to 1,772 s each on 16 vCPUs (AMD EPYC, Intel Xeon).", "HSE06 single point without a core hole, in VASP, from a semilocal warm-up, 2 runs (120 atoms): 1,122 to 1,373 s each on 16 vCPUs (AMD EPYC).", "HSE06 single point with a core hole, in VASP, from a semilocal warm-up, 5 runs (120 atoms): 1,054 to 1,575 s each on 16 vCPUs (AMD EPYC, Intel Xeon).", "PBEsol single points without a core hole and with each, in VASP, from a semilocal warm-up, 3 runs (120 atoms): 269 to 587 s each on 16 vCPUs (AMD EPYC, Intel Xeon).", "PBEsol single point without a core hole, in VASP, from a semilocal warm-up (120 atoms): 191 s on 16 vCPUs (AMD EPYC)."]}